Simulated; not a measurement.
{"formula": "C6H12F6O8S4Sr", "space_group": "C2/c", "property": "Bader charges", "method": {"name": "r²SCAN+rVV10, with Bader's analysis of the density", "program": "our DFT code", "known_error": "In our tests on over 100 crystals, our DFT code's and VASP's mean charges of an element differed by 0.01 e in the median, and by about 0.3 e at most, in perchlorates, where our DFT code's match a calculation with all the electrons."}, "notes": ["Sites are numbered by element in the order of the structure's list, and are given only where an element's atoms differ by 0.05 e or more.", "A Bader charge is not an oxidation state: in a salt it's usually smaller, and in an alloy it also counts how the atoms share the space.", "Our own script averages the atoms' charges, and gives any maximum of the density on a bond between two like atoms of a non-metal or metalloid to those atoms.", "The remaining notes are on the crystal's structure and ground state.", "The gap in r²SCAN+rVV10 is typically 20 to 30% too narrow, by our tests."], "caution": "The crystal's structure or ground state is in some doubt; see the notes after the results.", "structure": {"cell": {"a": 19.168, "b": 11.027, "c": 8.392, "beta": 112.03}, "sites": [["Sr", "4e", 0, 0.0114, 0.25], ["H", "8f", 0.092, 0.3111, 0.6635], ["H", "8f", 0.1077, 0.2889, 0.4676], ["H", "8f", 0.1816, 0.1163, 0.4138], ["H", "8f", 0.1843, 0.3338, 0.6628], ["H", "8f", 0.2243, 0.0026, 0.0664], ["H", "8f", 0.2379, 0.3521, 0.3957], ["C", "8f", 0.1036, 0.388, 0.0491], ["C", "8f", 0.1321, 0.2825, 0.6075], ["C", "8f", 0.2111, 0.0937, 0.549], ["O", "8f", 0.063, 0.1999, 0.1807], ["O", "8f", 0.073, 0.1781, 0.8995], ["O", "8f", 0.0795, 0.059, 0.5741], ["O", "8f", 0.187, 0.1956, 0.1605], ["S", "8f", 0.1075, 0.2213, 0.0756], ["S", "8f", 0.1534, 0.1274, 0.6678], ["F", "8f", 0.0385, 0.4229, 0.9293], ["F", "8f", 0.1113, 0.4422, 0.1975], ["F", "8f", 0.1595, 0.4259, 1.0025]], "relaxed_in": "r²SCAN+rVV10", "starting_structure": "a measured one from the Crystallography Open Database"}, "values": {"mean_charges_e": {"Sr": 1.72, "H": 0.1, "C": 0.47, "O": -1.4, "S": 2.38, "F": -0.67}, "charges_of_unlike_sites_e": {"C1": 1.82, "C2": -0.2, "C3": -0.22, "S1": 3.5, "S2": 1.26}, "mean_basin_volumes_Å3": {"Sr": 16.7, "H": 6.0, "C": 8.5, "O": 16.4, "S": 10.6, "F": 15.0}}, "ground_state": {"method": "r²SCAN+rVV10", "program": "our DFT code", "energy_above_hull_meV_per_atom": 265, "magnetic_order": "none"}, "notes_on_the_results": {"notes": ["The remaining notes are on the crystal's structure and ground state.", "The crystal's relaxation moved far from the starting structure.", "Its volume ends 8% smaller than in the measured structure from which it began. The calculation leaves out thermal and zero-point expansion."]}, "run_times": {"this_property": ["Our DFT code, r²SCAN+rVV10 single point with Bader charges (74 atoms, 60 k-points): 77 s on 16 vCPUs (AMD EPYC)."]}}